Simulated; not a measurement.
{"formula": "YAu3In", "space_group": "Pmmn", "property": "optical response and colour of a metal", "method": {"name": "r²SCAN", "program": "dft", "known_error": "In our tests on 21 metals, its reflectance near 633 nm missed the measured one by 4 percentage points in the median, but by 19 to 28 in copper, TiN and AuAl₂, and in an earlier test by 38 in VN."}, "notes": ["The spectrum is that of independent particles, without local fields or spin–orbit coupling. The free electrons' damping isn't calculated, but taken as 0.1 eV. The transitions between bands are smeared by 0.1 eV, and their lifetimes, which would smooth peaks and dips, are left out.", "A reflectance is a flat surface's at normal incidence, and the colour is that of its mirror reflection in daylight. They and ε are means over polarisations. The film is free-standing and has that mean ε, and the sunlight is AM1.5G. The sphere is far smaller than the wavelength, and a value for a range is a mean over photon energy.", "r²SCAN puts the filled d bands of Au too high, so any transitions from them begin too low, in a true metal by some tenths of an eV.", "The lowest plasmon is taken as the first energy at which ε₁ rises through zero with an ε₂ under 2, or under 5 if that zero is sharp. The strongest peak of energy loss can lie far higher. Over 8 eV ε₁ often grazes zero, so the plasmon can be many eV wide, and another zero could have counted. Its energy hasn't been tested against measurement."], "structure": {"origin_choice": 2, "cell": {"a": 4.776, "b": 6.461, "c": 6.826}, "sites": [["Y", "2a", 0.25, 0.25, 0.1928], ["Au", "2b", 0.25, 0.75, 0.0582], ["Au", "4e", 0.25, 0.0387, 0.746], ["In", "2b", 0.25, 0.75, 0.4492]], "relaxed_in": "r²SCAN", "starting_structure": "a calculated one from the Alexandria database"}, "values": {"unscreened_plasma_energy_of_free_electrons_eV": 4.81, "least_unscreened_plasma_energy_over_polarisations_eV": 4.48, "polarisation_of_plasmon_and_onset": "along a", "lowest_plasmon_eV": 11.67, "interband_onset_eV": null, "reflectance_percent": {"450 nm": 53, "550 nm": 58, "633 nm": 65, "650 nm": 67}, "permittivity_at_633_nm": {"ε1": -10, "ε2": 14}, "interband_ε2": {"0.5 eV": 92, "0.75 eV": 85, "1 eV": 55, "1.25 eV": 32, "1.5 eV": 21, "2 eV": 13, "3 eV": 8.5, "5 eV": 6.7}, "plasmonic_quality_−ε1/ε2_at_633_nm": 0.74, "colour_CIELAB": {"L*": 81, "a*": 2, "b*": 6, "C*": 6}, "sunlight_absorbed_by_an_opaque_piece_percent": 31, "daylight_through_a_10_nm_film_percent": 33, "width_of_hyperbolic_range_eV": 0.0, "absorption_of_a_small_sphere_in_water_um2_per_um3": {"400 to 700 nm": 23, "700 to 1350 nm": 3.7}, "mean_interband_ε2_from_800_to_2500_nm": 55}, "ground_state": {"method": "r²SCAN", "program": "dft", "energy_above_hull_meV_per_atom": 73, "magnetic_order": "none"}, "notes_on_the_results": {"notes": ["The free electrons' plasma energy is 4.81 eV (5.2 along a, 4.7 along b and 4.5 along c). The plasmon is given for light polarised along a, where the crystal conducts best. That polarisation's ε₁ first rises through zero at 2.25 eV, but with an ε₂ of 7.3 that is too damped to count as a plasmon. The lowest zero that is sharp, or has little loss, is the plasmon at 11.67 eV.", "Up to 8 eV, the mean ε₂ of the transitions between bands has a local peak of 92 at 0.6 eV. For light polarised along a, the ε₂ of the transitions between bands is already over 1 at 0.3 eV, the lowest energy that is looked at, so no onset is given. A clear window, in which it stays under 1 just above the plasmon, is looked for only where the plasmon lies under 5 eV.", "At 633 nm, by axis, ε is −5.3 + 7.0i along a, −14 + 14i along b and −11 + 20i along c. Depending on the polarisation, it reflects 57% along a, 72% along b and 66% along c, a contrast of 15 points.", "The absorption of a small sphere of it in water has no strong, clear peak between 0.5 and 5 eV, but rises to 67 μm² per μm³ by 5 eV. The sphere's plasmon needs ε₁ near −3.5 and a small ε₂.", "From 2.96 eV to 4.37 eV, ε₁ is negative for one polarisation and positive for another, and that is the widest of several such stretches. But to count as hyperbolic it has to be larger in size than ε₂ in both, and no such range is 0.05 eV wide. Within that stretch it comes nearest at 3.24 eV, where ε is 2.5 + 9.9i along a, −4.0 + 6.2i along b and −4.2 + 8.4i along c."]}, "run_times": {"this_property": ["r²SCAN single point with independent-particle optics (10 atoms, 280 k-points, 140-point k-mesh for the optics, 155 bands, k·p interpolation between the k-points): 62 s on 4 vCPUs (AMD EPYC)."]}}